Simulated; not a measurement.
{"formula": "SrCu2GaAl", "space_group": "P4/nmm", "property": "relaxed structure and formation energy", "method": {"name": "r²SCAN", "program": "dft", "known_error": "On alloys and other crystals with few anions or none in our tests, it missed measured formation enthalpies by 0.05 eV per atom and volumes by 1.5% on average. Its competing phases and elements may have used any of our builds. Put on one zero, their energies agreed within 0.13 meV per atom in nine of ten, but about one magnetic run in fifty ended in another state."}, "notes": ["A learned potential took the relaxation's first steps, and DFT finished it. No distortion of lower symmetry was looked for, except any that an order of spins or orbitals brings, so the crystal may be unstable against one.", "The hull is built from a list of measured and predicted phases of these elements, in the same method. Most of those were relaxed by a learned potential and then loosely by DFT, which in a few left the potential's cell as it was.", "In our tests the cohesive energies of 22 transition metals missed by 0.4 eV per atom on average, and a compound carries its elements' errors in proportion.", "The states at the Fermi level are averaged over about 0.1 eV.", "A label such as Cu1 counts that element's sites, in the structure's order.", "The formation energy is relative to fcc Sr (ferromagnetic in r²SCAN, unlike the real metal; the moments lower that metal by about 8 meV per Sr atom), fcc Cu, α-Ga and fcc Al.", "Our list of phases has no other structure of this formula, so none was compared."], "values": {"formation_energy_eV_per_atom": -0.249, "energy_above_hull_meV_per_atom": 118, "cohesive_energy_eV_per_atom": 3.45, "band_gap_eV": 0.0, "states_at_fermi_level_per_eV_per_atom": 0.47, "unenhanced_sommerfeld_coefficient_mJ_per_K2_per_mol_of_atoms": 1.1, "density_g_per_cm3": 5.43, "volume_Å3_per_atom": 19.06, "magnetic_order": "none", "dimensions_of_bonding": 3, "is_polar": false, "nearest_neighbours_Å": {"Cu–Al": 2.46, "Cu–Ga": 2.53, "Sr–Cu": 3.29}, "neighbours": {"Sr": "8 Cu (4 at 3.29 and 4 at 3.35 Å), 4 Ga at 3.33 Å and 4 Al at 3.36 Å", "Cu1": "4 Al at 2.46 Å, 4 Cu at 3.06 Å and 4 Sr at 3.35 Å", "Cu2": "4 Ga at 2.53 Å, 1 Al at 2.60 Å and 4 Sr at 3.29 Å", "Ga": "4 Cu at 2.53 Å, 4 Ga at 3.06 Å and 4 Sr at 3.33 Å [distorted cuboctahedron]", "Al": "5 Cu (4 at 2.46 and 1 at 2.60 Å) and 4 Sr at 3.36 Å"}, "shortest_distances_of_other_pairs_Å": {"Al–Al": 3.86}, "lowest_mixture_of_other_formulas": [{"formula": "SrCu7Al6", "space_group": "Cmcm", "share_of_atoms": 0.467, "formation_energy_eV_per_atom": -0.351, "structure_is_by_analogy": true}, {"formula": "SrCu2Ga", "space_group": "R-3m", "share_of_atoms": 0.333, "formation_energy_eV_per_atom": -0.279, "structure_is_from": "the Materials Project"}, {"formula": "SrGa2", "space_group": "P6/mmm", "share_of_atoms": 0.117, "formation_energy_eV_per_atom": -0.602, "structure_is_from": "the Materials Project"}, {"formula": "Sr8Ga7", "space_group": "P2_13", "share_of_atoms": 0.083, "formation_energy_eV_per_atom": -0.481, "structure_is_from": "the Materials Project"}], "energy_above_that_mixture_meV_per_atom": 118}, "structure": {"origin_choice": 2, "cell": {"a": 4.324, "c": 10.193}, "sites": [["Sr", "2c", 0.25, 0.25, 0.2515], ["Cu", "2a", 0.75, 0.25, 0], ["Cu", "2c", 0.25, 0.25, 0.6295], ["Ga", "2b", 0.75, 0.25, 0.5], ["Al", "2c", 0.25, 0.25, 0.8846]], "relaxed_in": "r²SCAN", "before_relaxation": {"source": "a calculated one from the Open Quantum Materials Database", "space_group": "P4/nmm", "origin_choice": 2, "cell": {"a": 4.373, "c": 10.142}, "sites": [["Sr", "2c", 0.25, 0.25, 0.2502], ["Cu", "2a", 0.75, 0.25, 0], ["Cu", "2c", 0.25, 0.25, 0.6312], ["Ga", "2b", 0.75, 0.25, 0.5], ["Al", "2c", 0.25, 0.25, 0.8841]]}}, "notes_on_the_results": {"notes": ["No lower state came from starting with parallel spins."]}, "run_times": {"relaxation_and_ground_state": ["The learned potential PET-MAD, first guess at the structure, which DFT may not use (10 atoms): 9 s on 4 vCPUs (AMD EPYC).", "r²SCAN single point, 5 runs (10 atoms): from 9 s (192 k-points, light settings) to 26 s (486 k-points) on 4 vCPUs (Intel Xeon), summing to 93 s.", "r²SCAN relaxation (10 atoms, 196 k-points, 5 steps): 18 s on 4 vCPUs (Intel Xeon).", "r²SCAN single point with band energies (10 atoms, 256 k-points, bands at 126 k-points): 11 s on 16 vCPUs (Intel Xeon).", "Together these used 11 vCPU-minutes."]}}